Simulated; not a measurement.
{"formula": "Dy2Ni12As7", "space_group": "P-6", "property": "electric field gradients and quadrupole couplings", "method": {"name": "r²SCAN", "program": "our DFT code", "known_error": "In our tests on 74 crystals, 83 quadrupole couplings of various elements lay typically 10% from the measured ones, and within 25% four times in five, though small ones can be far off."}, "notes": ["The gradients are for atoms at rest. Vzz is the tensor's principal value of largest size. A coupling is the size of eQVzz/h, for the isotope's tabulated quadrupole moment Q (Stone, IAEA, INDC(NDS)-0833, 2021). A site's number counts its element's sites in the structure's order.", "The gradient at Ni1, Ni2, Ni3 and Ni4 is less sure than the known error says. In our repeats of gradients over 0.3 × 10²¹ V/m² that passed our other checks, our DFT code's and VASP's sizes differed by over a quarter at 17 of 48 sites of Ni and 12 of 44 of Ir, against 4% of all others.", "In our tests on five metals of lanthanides with 4f in the core, each relaxed in both codes, our DFT code's and VASP's gradients at atoms other than the lanthanide and Pt differed by up to a quarter, and small ones and their asymmetries by more.", "Any hyperfine field from the 4f moments of Dy is left out.", "The remaining notes are on the crystal's structure and ground state.", "Dy is calculated as trivalent, with its 4f electrons held in the core, so their moment and levels are left out. Its PAW file is pslibrary's, regenerated with an added f projector that was set by agreement with VASP."], "caution": "Some of these results are doubtful; see the notes after them.", "values": {"sites": {"Dy1": {"Vzz_1e21_V_per_m2": null}, "Dy2": {"Vzz_1e21_V_per_m2": null}, "Ni1": {"Vzz_1e21_V_per_m2": 2.69, "asymmetry": 0.36, "isotope": "61Ni", "quadrupole_coupling_size_MHz": 10.5, "highest_NQR_line_MHz": 5.38}, "Ni2": {"Vzz_1e21_V_per_m2": 1.85, "asymmetry": 0.21, "isotope": "61Ni", "quadrupole_coupling_size_MHz": 7.23, "highest_NQR_line_MHz": 3.64}, "Ni3": {"Vzz_1e21_V_per_m2": 1.83, "asymmetry": 0.81, "isotope": "61Ni", "quadrupole_coupling_size_MHz": 7.18, "highest_NQR_line_MHz": 3.97}, "Ni4": {"Vzz_1e21_V_per_m2": 1.08, "asymmetry": 0.62, "isotope": "61Ni", "quadrupole_coupling_size_MHz": 4.22, "highest_NQR_line_MHz": 2.24}, "As1": {"Vzz_1e21_V_per_m2": 7.42, "asymmetry": 0.0, "Vzz_axis": "along c", "isotope": "75As", "quadrupole_coupling_size_MHz": 55.8, "highest_NQR_line_MHz": 27.9}, "As2": {"Vzz_1e21_V_per_m2": -5.05, "asymmetry": 0.74, "Vzz_axis": "at right angles to c", "isotope": "75As", "quadrupole_coupling_size_MHz": 38.0, "highest_NQR_line_MHz": 20.7}, "As3": {"Vzz_1e21_V_per_m2": -2.6, "asymmetry": 0.86, "Vzz_axis": "along c", "isotope": "75As", "quadrupole_coupling_size_MHz": 19.6, "highest_NQR_line_MHz": 10.9}}}, "structure": {"cell": {"a": 9.282, "c": 3.804}, "sites": [["Dy", "1a", 0, 0, 0], ["Dy", "1d", "1/3", "2/3", 0.5], ["Ni", "3j", 0.1033, 0.3915, 0], ["Ni", "3j", 0.3875, 0.2053, 0], ["Ni", "3k", 0.0435, 0.7596, 0.5], ["Ni", "3k", 0.5521, 0.1232, 0.5], ["As", "1e", "2/3", "1/3", 0], ["As", "3j", 0.0715, 0.623, 0], ["As", "3k", 0.2606, 0.0356, 0.5]], "relaxed_in": "r²SCAN", "starting_structure": "a calculated one from the Materials Project"}, "ground_state": {"method": "r²SCAN", "program": "our DFT code", "energy_above_hull_meV_per_atom": 0, "magnetic_order_without_4f_moments": "none"}, "notes_on_the_results": {"notes": ["In 10²¹ V/m², Vzz comes out as −0.47 (asymmetry 0.00) at Dy1 and −2.35 (asymmetry 0.00) at Dy2. That isn't given as a value, since the 4f electrons are frozen as a round shell, which leaves out their own gradient.", "By Löwdin's projections, As1's p orbital along the axis of Vzz holds 1.28 electrons, and the two across it 1.27 each on average; As2's p orbital along the axis of Vzz holds 1.33 electrons, and the two across it 1.29 each on average; As3's p orbital along the axis of Vzz holds 1.34 electrons, and the two across it 1.31 each on average. These counts move charge from anions to cations, so they compare only between sites with like neighbours, and to about 0.03 electron. In our tests an imbalance of under 0.2 electron followed the gradient poorly.", "At Ni1, Ni2, Ni3 and Ni4, a coarser mesh of k-points may change the gradient by up to a quarter, or by 0.04 × 10²¹ V/m² where it is small.", "Where the asymmetry is near 1, Vzz's sign and axis say little."]}, "run_times": {"this_property": ["Our DFT code, r²SCAN single point with electric field gradients, 2 runs (21 atoms): 41 s (351 k-points) and 1.8 min (833 k-points) on 16 vCPUs.", "Our DFT code, r²SCAN single point (21 atoms, 351 k-points): 46 s on 16 vCPUs (AMD EPYC).", "Together these used 52 vCPU-minutes."]}}